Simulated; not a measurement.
{"formula": "KHSeO3", "space_group": "P-1", "property": "electric field gradients and quadrupole couplings", "method": {"name": "r²SCAN", "program": "dft", "known_error": "In our tests on 74 crystals, 83 quadrupole couplings of various elements lay typically 10% from the measured ones, and within 25% four times in five, though small ones can be far off."}, "notes": ["The gradients are for atoms at rest. Vzz is the tensor's principal value of largest size. A coupling is the size of eQVzz/h, for the isotope's tabulated quadrupole moment Q (Stone, IAEA, INDC(NDS)-0833, 2021). A site's number counts its element's sites in the structure's order.", "Our tests had no ²H. Where water or a CH₃, NH₃ or NH₄ group turns, a measured coupling is an average, and can be far smaller.", "The remaining notes are on the crystal's structure and ground state.", "The gap in r²SCAN is typically 20 to 30% too narrow, by our tests."], "caution": "Some of these results are doubtful; see the notes after them.", "structure": {"cell": {"a": 5.001, "b": 5.723, "c": 6.697, "alpha": 109.57, "beta": 107.19, "gamma": 91.27}, "sites": [["K", "2i", 0.1401, 0.3606, 0.2755], ["H", "2i", 0.2391, 0.8992, 0.4524], ["Se", "2i", 0.4439, 0.1764, 0.8251], ["O", "2i", 0.2226, 0.8471, 0.1795], ["O", "2i", 0.2625, 0.8876, 0.602], ["O", "2i", 0.3449, 0.3955, 0.7177]], "relaxed_in": "r²SCAN", "starting_structure": "a calculated one from the Materials Project"}, "values": {"sites": {"K": {"Vzz_1e21_V_per_m2": 0.8, "asymmetry": 0.61, "Vzz_axis": "at 57° to its shortest bond (to O)", "isotope": "39K", "quadrupole_coupling_size_MHz": 1.17, "highest_NQR_line_MHz": 0.621}, "H": {"Vzz_1e21_V_per_m2": 2.86, "asymmetry": 0.13, "isotope": "2H", "quadrupole_coupling_size_MHz": 0.198, "highest_NQR_line_MHz": 0.155}, "Se": {"Vzz_1e21_V_per_m2": -38.7, "asymmetry": 0.48}, "O1": {"Vzz_1e21_V_per_m2": 13.7, "asymmetry": 0.13, "isotope": "17O", "quadrupole_coupling_size_MHz": 8.49, "highest_NQR_line_MHz": 2.54}, "O2": {"Vzz_1e21_V_per_m2": -13.1, "asymmetry": 0.92, "isotope": "17O", "quadrupole_coupling_size_MHz": 8.12, "highest_NQR_line_MHz": 2.17}, "O3": {"Vzz_1e21_V_per_m2": 14.2, "asymmetry": 0.19, "isotope": "17O", "quadrupole_coupling_size_MHz": 8.79, "highest_NQR_line_MHz": 2.62}}}, "ground_state": {"method": "r²SCAN", "program": "dft", "energy_above_hull_meV_per_atom": 0, "magnetic_order": "none"}, "notes_on_the_results": {"notes": ["Where the asymmetry is near 1, Vzz's sign and axis say little."]}, "run_times": {"this_property": ["r²SCAN single point with electric field gradients (12 atoms, 240 k-points): 7 s on 16 vCPUs (AMD EPYC)."]}}